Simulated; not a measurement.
{"formula": "Zn2GaCr3Te8", "space_group": "R-3m", "property": "phonon spectrum", "method": {"name": "harmonic phonons by finite displacements in r²SCAN+rVV10", "program": "The DFT code for the forces and phonopy 4.13 for the interpolation, with our own scripts for the force constants and sums", "known_error": "In our tests on crystals that r²SCAN makes magnetic metals, the highest optical frequency at Γ, without any longitudinal shift, was typically 4% from the measured one and at worst 19% (12 crystals), but it gave a stable ferromagnet (hcp Co) a large imaginary mode in two programs."}, "notes": ["The force constants are from frozen waves at 4 distinct wavevectors, on a superlattice that is at least 16 Å across.", "The electrons are smeared by 0.15 eV, which weakens any anomaly that comes from the Fermi surface.", "The sums over the modes are given whether or not the crystal survives to each temperature, and leave out anharmonicity, thermal expansion, the electrons' part and the spins' part.", "The k-points can move a metal's low modes far: in our tests a denser mesh raised one by half in one metal, and made a large imaginary one real in another.", "An instability that the Fermi surface causes between the calculated wavevectors could be missed, as could a weak one to a uniform strain.", "The Debye temperature is that of a Debye spectrum with the same mean frequency, and can lie far from the usual one, which rests on the sound waves.", "The dispersion's lines are in the reciprocal axes of the conventional cell, and run from Γ up to the wave that doubles the primitive cell. A point with * is interpolated, which is least sure for the lowest branches, and can make a real mode imaginary.", "Wavevectors q are in the reciprocal axes of the conventional cell.", "The values leave out spin–orbit coupling.", "The remaining notes are on the crystal's structure and ground state.", "The ground state's band edges weren't searched for again with spin–orbit coupling, so its gap with that may be too wide. The ground state's two gaps alone don't show whether spin–orbit coupling has inverted the bands.", "r²SCAN+rVV10 can give a metal moments that are too large, or that the real one lacks, and can choose the wrong order."], "caution": "Some of these results are doubtful; see the notes after them.", "values": {"has_imaginary_modes": false, "highest_frequency_cm-1": 257, "optical_frequencies_at_gamma_cm-1": [55, 55, 62, 71, 71, 71, 80, 80, 83, 98, 98, 102, 102, 106, 107, 107, 128, 130, 130, 145, 147, 147, 164, 164, 170, 170, 176, 178, 178, 180, 212, 212, 220, 235, 235, 243, 249, 249, 257], "frequencies_at_zone_boundary_cm-1": {"q = (0, 0, 3/2)": [38, 38, 48, 48, 64, 72, 72, 80, 86, 93, 97, 97, 100, 104, 104, 107, 107, 110, 110, 113, 122, 122, 130, 141, 141, 144, 168, 168, 176, 178, 178, 184, 198, 211, 211, 217, 231, 231, 237, 241, 241, 246], "q = (1/2, 0, 1/2)": [38, 39, 53, 55, 56, 69, 71, 75, 86, 91, 92, 98, 100, 102, 102, 106, 110, 110, 112, 112, 123, 124, 135, 139, 144, 154, 165, 168, 173, 173, 174, 184, 188, 211, 218, 225, 226, 227, 241, 243, 245, 250], "q = (0, 1/2, 1)": [49, 51, 55, 56, 71, 78, 79, 81, 83, 87, 90, 94, 97, 100, 105, 106, 108, 108, 109, 110, 122, 124, 138, 139, 145, 149, 163, 169, 171, 174, 174, 186, 189, 210, 218, 221, 227, 231, 234, 238, 244, 244]}, "dispersion_cm-1": {"(ζ, 0, 0)": {"ζ = 0": [0, 0, 0, 55, 55, 62, 71, 71, 71, 81, 81, 83, 98, 98, 102, 102, 106, 107, 107, 128, 130, 130, 145, 147, 147, 164, 164, 170, 170, 177, 178, 178, 180, 212, 212, 220, 235, 235, 243, 249, 249, 257], "ζ = 3/4*": [37, 46, 50, 62, 64, 67, 75, 78, 80, 82, 84, 97, 99, 104, 105, 108, 109, 112, 114, 115, 119, 123, 134, 140, 142, 149, 167, 170, 171, 177, 183, 184, 187, 211, 213, 220, 229, 233, 238, 241, 243, 247], "ζ = 3/2": [49, 51, 55, 56, 71, 78, 79, 81, 83, 87, 90, 94, 97, 100, 105, 106, 108, 108, 109, 110, 122, 124, 138, 139, 145, 149, 163, 169, 171, 174, 174, 186, 189, 210, 218, 221, 227, 231, 234, 238, 244, 244]}, "(ζ, ζ, 0)": {"ζ = 0": [0, 0, 0, 55, 55, 62, 71, 71, 71, 81, 81, 83, 98, 98, 102, 102, 106, 107, 107, 128, 130, 130, 145, 147, 147, 164, 164, 170, 170, 177, 178, 178, 180, 212, 212, 220, 235, 235, 243, 249, 249, 257], "ζ = 1/3*": [44, 54, 59, 60, 67, 70, 73, 77, 79, 82, 93, 97, 101, 104, 105, 106, 109, 110, 113, 113, 116, 122, 135, 139, 147, 152, 165, 167, 171, 173, 174, 187, 187, 209, 221, 222, 227, 228, 238, 241, 244, 245], "ζ = 1/2": [49, 51, 55, 56, 71, 78, 79, 81, 83, 87, 90, 94, 97, 100, 105, 106, 108, 108, 109, 110, 122, 124, 138, 139, 145, 149, 163, 169, 171, 174, 174, 186, 189, 210, 218, 221, 227, 231, 234, 238, 244, 244]}, "(0, 0, ζ)": {"ζ = 0": [0, 0, 0, 55, 55, 62, 71, 71, 71, 81, 81, 83, 98, 98, 102, 102, 106, 107, 107, 128, 130, 130, 145, 147, 147, 164, 164, 170, 170, 177, 178, 178, 180, 212, 212, 220, 235, 235, 243, 249, 249, 257], "ζ = 3/4*": [23, 23, 53, 54, 54, 67, 71, 73, 73, 85, 85, 85, 102, 102, 106, 106, 108, 108, 110, 120, 127, 127, 141, 144, 144, 147, 169, 169, 176, 178, 178, 179, 189, 211, 211, 219, 233, 233, 241, 245, 245, 250], "ζ = 3/2": [38, 38, 48, 48, 64, 72, 72, 80, 86, 93, 97, 97, 100, 104, 104, 107, 107, 110, 110, 113, 122, 122, 130, 141, 141, 144, 168, 168, 176, 178, 178, 184, 198, 211, 211, 217, 231, 231, 237, 241, 241, 246]}}, "density_of_states": {"bin_width_cm-1": 20, "percent_of_modes": [0, 2, 7, 11, 10, 18, 7, 6, 12, 5, 5, 9, 7]}, "mean_frequency_cm-1": 138, "mean_frequency_by_element_cm-1": {"Zn": 134, "Ga": 124, "Cr": 209, "Te": 114}, "debye_temperature_of_the_mean_frequency_K": 265, "widest_gap_cm-1": 11, "branch_groups": [{"branches": 33, "range_cm-1": [0, 198], "kinetic_energy_percent": {"Te": 69, "Zn": 18}}, {"branches": 9, "range_cm-1": [209, 257], "kinetic_energy_percent": {"Cr": 85, "Te": 15}}], "zero_point_energy_meV_per_atom": 25.7, "vibrational_free_energy_meV_per_atom": {"50 K": 25, "100 K": 20, "200 K": -4, "298 K": -38, "600 K": -188, "1000 K": -447}, "vibrational_entropy_J_per_K_mol_atoms": {"50 K": 5.2, "100 K": 14.8, "200 K": 29.1, "298 K": 38.4, "600 K": 55.5, "1000 K": 68.1}, "isochoric_heat_capacity_J_per_K_mol_atoms": {"50 K": 9.6, "100 K": 17.9, "200 K": 22.7, "298 K": 23.9, "600 K": 24.7, "1000 K": 24.8}, "isochoric_specific_heat_at_298_K_J_per_g_K": 0.243, "mean_on_site_force_constant_N_per_m": {"Zn": 78, "Ga": 73, "Cr": 143, "Te": 115}, "rms_displacement_along_one_axis_at_298_K_Å": {"Zn": 0.109, "Ga": 0.122, "Cr": 0.089, "Te": 0.092}, "rms_displacement_along_one_axis_at_0_K_Å": {"Zn": 0.048, "Ga": 0.05, "Cr": 0.043, "Te": 0.037}, "rms_displacement_by_axis_at_298_K_Å": {"Zn": {"c": 0.111, "perpendicular to c": 0.108}, "Ga": {"c": 0.102, "perpendicular to c": 0.13}, "Cr": {"c": 0.089, "perpendicular to c": 0.089}, "Te": {"c": 0.093, "perpendicular to c": 0.092}}}, "structure": {"cell": {"a": 8.078, "c": 19.641}, "sites": [["Zn", "6c", 0, 0, 0.377], ["Ga", "3a", 0, 0, 0], ["Cr", "9d", 0.5, 0, 0.5], ["Te", "6c", 0, 0, 0.2417], ["Te", "18h", 0.156, 0.844, 0.0884]], "relaxed_in": "r²SCAN+rVV10", "starting_structure": "a calculated one, made by putting other elements into a structure from the Materials Project or the Crystallography Open Database and relaxing it with the learned potential PET-OMat"}, "ground_state": {"method": "r²SCAN+rVV10", "program": "dft", "energy_above_hull_meV_per_atom": 37, "magnetic_order": "antiferromagnetic"}, "notes_on_the_results": {"notes": ["The zone's boundary is listed only where a wave doubles the cell. The softest mode there has 78% of its kinetic energy on Te and 16% on Cr, and moves the atoms mostly perpendicular to c.", "It's calculated as a metal, without LO–TO splitting, so if the real crystal has a gap, the top of each band of modes may be too low.", "The forces are those of its calculated antiferromagnetic order at 0 K.", "The remaining notes are on the crystal's structure and ground state.", "The ground state's bands, in r²SCAN+rVV10, touch or overlap only slightly, and that functional can close a real gap."]}, "run_times": {"this_property": ["r²SCAN+rVV10 single point, 49 runs (spin-polarised): from 27 s (28 atoms, 64 k-points) to 4.4 min (56 atoms, 32 k-points) on 16 vCPUs, summing to 2.1 h.", "phonopy, phonon spectrum and thermal properties from given force constants (14 atoms): 1 s on 4 vCPUs (AMD EPYC).", "phonopy, phonon density of states from given force constants (14 atoms): 2 s on 4 vCPUs (AMD EPYC).", "phonopy, phonon dispersion from given force constants (14 atoms): 1 s on 4 vCPUs (AMD EPYC).", "Together these used 33 vCPU-hours."]}}